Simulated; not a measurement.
{"conductor": "TaAs (TaAs type)", "space_group": "I4_1md (109)", "shape": "a free-standing wire along [110]", "atoms_in_the_bare_cut's_repeat": "Ta29As29", "nominal_diameter_nm_at_r²SCAN's_lattice": 1.62, "series": ["The wires of TaAs (TaAs type) along [110]"], "about": "The ballistic conductance counts the channels that are open along the current, with the atoms at rest. It's the most that this perfect periodic structure could pass, with ideal contacts, and isn't a resistivity: a real line conducts far less once it's longer than a mean free path, and roughness can scatter its surface's states most.", "method": "Plane-wave PAW DFT in VASP, in r²SCAN, PBEsol and RPBE, at 450 eV, with the datasets As and Ta_pv, about 11 Å of vacuum and no dipole correction. The structure is r²SCAN's, and in PBEsol and RPBE it's scaled evenly to that method's own bulk volume, without being relaxed again. The self-consistent run, which gives the work function, has a Gaussian smearing of 0.06 eV, and k-points that span 60 Å or more. In its fixed potential we took the bands and their slopes at 51 k-points in r²SCAN, on a mesh that is 3 times as fine near the Fermi level. Our own script then continued each level linearly across its cell of that mesh, found the chemical potential at 300 K, and averaged the number of open channels over the electrons' energies. The bulk's values are calculated likewise, along the same direction, with our tests' finer mesh and shorter step, which may still leave them a few per cent too high. The nominal diameter and cross-section are those of a cylinder that holds the conductor's atoms at the bulk's mean volume for an atom. The excess energy is at 0 K, over as much of the bulk crystal as its atoms make. 1 fΩ m² is 10⁻¹⁵ Ω m², and one quantum is 77.5 µS.", "structure_found_by": "Of the round cuts of about this diameter through the crystal, we took the one that breaks the fewest bonds for its girth and keeps near the formula, by a count of bonds and not by DFT. It keeps r²SCAN's bulk lattice along its axis, in the shortest repeat. PBEsol relaxed all its atoms, both as cut and from a shaken start with no symmetry. The shaken one ended 0.277 eV lower, and r²SCAN then relaxed that. Longer repeats and other packings weren't searched, so it needn't be the lowest form, and a real wire might reconstruct or break up. r²SCAN's relaxation has 0.1 eV of smearing, and k-points that span 40 Å or more. With those it also tried a start with parallel moments and one with mixed signs. No moment of 0.1 μB stayed that lowers the cell by 3 meV, so the final runs start with no spin.", "tests": "Our sums gave free electrons' exact conductance within 1% in one, two and three dimensions, but they can miscount at a node or a small gap, usually upwards, unless the mesh there is very fine. Several metals' bulk conductances are within about 1% of those that a second code, our DFT code, gave by another method, and CoSi's and CuAl2's within 3%. A finer mesh moved most tested bulks' by at most about 1%. In six wires, of Cu, Ru, Mo, NiAl, CoSi and NbAs, a cutoff of 600 eV, 5 Å more vacuum or denser k-points in the self-consistent run moved r²SCAN's conductance by at most 1.3%, its excess energy by 0.2% and its work function by 0.09 eV (2%). Two other settings matter more. ", "lab_check": "The conductance hasn't been checked against measurements. The work functions missed our check, on 24 clean faces of ten elements, in films of 1.5 nm or more, against Derry, Kern and Worth's recommended values (as arXiv:1902.07811 quotes them). On average r²SCAN's were 0.28 eV (5.9%) off, PBEsol's 0.20 eV (4.2%) and RPBE's 0.41 eV (8.7%), mostly too low, where our mark was 5%. Their changes between faces were 38 to 43% off, against a mark of 35%, though about 89% had the right sign.", "doubts": ["Some of these results are doubtful; see the notes after them."], "results": {"r²SCAN": {"ballistic_conductance_along": {"[110]": {"in_quanta_of_2e2_over_h": 3.27, "per_area_of_the_cross_section_per_fOhm_m2": 0.122, "the_bulk's_per_fOhm_m2": 0.0411, "over_the_bulk's": 2.98, "quanta_with_the_chemical_potential_shifted_by_eV": {"-0.2": 4.86, "-0.1": 3.29, "+0.1": 3.29, "+0.2": 3.71}, "conductivity_over_the_bulk's_if_all_states_had_one_lifetime": 0.811}}, "density_of_states_at_the_chemical_potential_per_eV_and_atom_of_the_conductor": 0.423, "the_bulk's_density_of_states": 0.0314, "work_function_eV": 4.53, "excess_energy_eV_per_atom": 0.424, "excess_energy_per_nominal_surface_J_m2": 1.59}, "PBEsol": {"lengths_scaled_by": 0.994, "ballistic_conductance_along": {"[110]": {"in_quanta_of_2e2_over_h": 3.42, "per_area_of_the_cross_section_per_fOhm_m2": 0.129, "the_bulk's_per_fOhm_m2": 0.0407, "over_the_bulk's": 3.18, "quanta_with_the_chemical_potential_shifted_by_eV": {"-0.2": 4.59, "-0.1": 4.07, "+0.1": 3.58, "+0.2": 3.79}, "conductivity_over_the_bulk's_if_all_states_had_one_lifetime": 0.847}}, "density_of_states_at_the_chemical_potential_per_eV_and_atom_of_the_conductor": 0.432, "the_bulk's_density_of_states": 0.0321, "work_function_eV": 4.56, "excess_energy_eV_per_atom": 0.47, "excess_energy_per_nominal_surface_J_m2": 1.78}, "RPBE": {"lengths_scaled_by": 1.0099, "ballistic_conductance_along": {"[110]": {"in_quanta_of_2e2_over_h": 3.46, "per_area_of_the_cross_section_per_fOhm_m2": 0.127, "the_bulk's_per_fOhm_m2": 0.0408, "over_the_bulk's": 3.11, "quanta_with_the_chemical_potential_shifted_by_eV": {"-0.2": 4.92, "-0.1": 3.88, "+0.1": 3.43, "+0.2": 4.09}, "conductivity_over_the_bulk's_if_all_states_had_one_lifetime": 0.85}}, "density_of_states_at_the_chemical_potential_per_eV_and_atom_of_the_conductor": 0.467, "the_bulk's_density_of_states": 0.0355, "work_function_eV": 4.37, "excess_energy_eV_per_atom": 0.348, "excess_energy_per_nominal_surface_J_m2": 1.28}}, "agreement_on_the_conductance_per_area": {"[110]": {"range_across_methods_as_percent_of_their_mean": 6, "it_is": "above the bulk's in every method"}}, "inside_the_wire": {"about": "In r²SCAN. The shares of the conductance along [110] weigh each state by its projections on the atoms' spheres, which favour d orbitals.", "a_bond_joins_atoms_of_the_ideal_cut_within_A": 3.13, "percent_of_the_bulk's_bonds_lost": 14, "mean_change_in_a_bond's_length_percent": 3.8, "widest_distance_across_between_nuclei_A": 16.5, "percent_of_atoms_that_lost_a_bond": 45, "percent_of_the_conductance_on_those": 59}, "structure_in_r²SCAN": {"repeat_A": [[4.8713, 0.0, 0.0]], "currents'_directions": {"[110]": [1.0, 0.0, 0.0]}, "atoms_A": [["Ta", -0.035, 6.812, 11.155], ["As", 2.397, 6.802, 12.136], ["Ta", 2.382, 9.205, 11.187], ["Ta", 2.408, 4.423, 11.139], ["As", -0.045, 9.235, 12.158], ["As", -0.038, 4.361, 12.106], ["As", 1.179, 8.037, 9.17], ["As", 3.623, 5.606, 9.206], ["Ta", 1.16, 7.97, 14.089], ["Ta", 3.625, 5.589, 14.063], ["Ta", 3.61, 8.032, 8.262], ["Ta", 1.172, 5.594, 8.262], ["As", 3.6, 7.989, 15.087], ["As", 1.185, 5.547, 15.061], ["As", 1.164, 3.228, 9.254], ["As", 3.616, 10.438, 9.302], ["Ta", 1.188, 3.096, 14.074], ["Ta", 3.595, 10.456, 14.146], ["Ta", -0.006, 11.771, 11.189], ["Ta", -0.079, 1.824, 11.096], ["As", 2.389, 11.576, 12.162], ["As", 2.397, 2.022, 12.064], ["Ta", 1.186, 10.553, 8.395], ["Ta", 3.609, 3.148, 8.248], ["As", 1.174, 10.367, 15.054], ["As", 3.609, 3.174, 14.983], ["As", 1.263, 6.007, 5.631], ["Ta", 2.39, 6.751, 17.024], ["As", 1.094, 9.964, 5.788], ["As", 3.706, 3.334, 5.446], ["Ta", -0.012, 9.191, 17.008], ["Ta", -0.077, 4.31, 16.959], ["Ta", 3.694, 5.753, 6.533], ["As", -0.045, 6.737, 18.108], ["As", 3.649, 0.395, 9.079], ["As", 1.125, 13.298, 9.173], ["Ta", 3.697, 0.808, 13.9], ["Ta", 1.08, 12.755, 14.019], ["Ta", -1.339, 10.356, 6.585], ["Ta", 1.272, 3.328, 6.493], ["As", 2.413, 9.137, 18.113], ["As", 2.369, 4.341, 18.062], ["Ta", 3.576, 12.819, 8.502], ["Ta", 1.213, 0.888, 8.366], ["As", 3.468, 12.987, 15.099], ["As", 1.313, 0.549, 14.972], ["As", -1.307, 12.976, 5.894], ["As", 1.268, 0.54, 5.772], ["Ta", 2.511, 11.391, 16.998], ["Ta", 2.266, 2.11, 16.906], ["Ta", 2.773, 13.805, 11.139], ["Ta", 2.017, -0.194, 11.011], ["As", 0.272, 14.333, 12.155], ["As", -0.349, -0.742, 12.025], ["Ta", 1.133, 12.525, 6.625], ["Ta", 3.702, 1.034, 6.54], ["As", 0.113, 11.931, 17.645], ["As", -0.206, 1.553, 17.538]]}, "notes_on_the_results": {"doubts": ["An atom moved by 2.2 Å from the ideal cut, so this has partly rebuilt itself, and may no longer have the named faces or the crystal's packing.", "One of PBEsol's two first relaxations ran out of steps, and might have ended lower."]}, "run_times": ["r²SCAN relaxation of a bulk crystal, in VASP, 2 runs (4 atoms): 40 to 210 s each on 16 vCPUs (AMD EPYC, Intel Xeon).", "r²SCAN bands of a bulk crystal, in VASP (4 atoms): 4,502 s on 32 vCPUs (Intel Xeon).", "PBEsol relaxation of a bulk crystal, in VASP, 2 runs (4 atoms): 20 to 116 s each on 16 vCPUs (AMD EPYC).", "PBEsol bands of a bulk crystal, in VASP (4 atoms): 2,964 s on 32 vCPUs (AMD EPYC).", "RPBE relaxation of a bulk crystal, in VASP, 2 runs (4 atoms): 23 to 119 s each on 16 vCPUs (AMD EPYC).", "RPBE bands of a bulk crystal, in VASP (4 atoms): 3,345 s on 32 vCPUs (AMD EPYC).", "PBEsol relaxation of a wire, in VASP, which ended unfinished, 8 runs (58 atoms): 10,473 to 13,602 s each on 32 vCPUs (AMD EPYC, Intel Xeon).", "r²SCAN relaxation of a wire, in VASP, which ended unfinished (58 atoms): 19,934 s on 32 vCPUs (AMD EPYC).", "r²SCAN relaxation of a wire, in VASP (58 atoms): 10,732 s on 32 vCPUs (AMD EPYC).", "r²SCAN single point of a wire, in VASP, 2 runs (58 atoms): 5,298 to 8,705 s each on 32 vCPUs (AMD EPYC, Intel Xeon).", "r²SCAN bands of a wire, in VASP (58 atoms): 13,123 s on 32 vCPUs (AMD EPYC).", "r²SCAN single point of a bulk crystal, in VASP (4 atoms): 190 s on 16 vCPUs (AMD EPYC).", "PBEsol bands of a wire, in VASP (58 atoms): 8,662 s on 32 vCPUs (AMD EPYC).", "PBEsol single point of a bulk crystal, in VASP (4 atoms): 73 s on 16 vCPUs (Intel Xeon).", "RPBE bands of a wire, in VASP (58 atoms): 9,934 s on 32 vCPUs (Intel Xeon).", "RPBE single point of a bulk crystal, in VASP (4 atoms): 85 s on 16 vCPUs (AMD EPYC)."]}